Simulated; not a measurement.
{"formula": "Cu4NiGe2S7", "space_group": "C2", "property": "Bader charges", "method": {"name": "r²SCAN, with Bader's analysis of the density", "program": "our DFT code", "known_error": "In our tests on over 100 crystals, our DFT code's and VASP's mean charges of an element differed by 0.01 e in the median, and by about 0.3 e at most, in perchlorates, where our DFT code's match a calculation with all the electrons."}, "notes": ["A Bader charge is not an oxidation state: in a salt it's usually smaller, and in an alloy it also counts how the atoms share the space.", "Our own script averages the atoms' charges, and gives any maximum of the density on a bond between two like atoms of a non-metal or metalloid to those atoms.", "Electrons between the atoms, as in an electride, count as an atom's unless the density has a maximum there.", "The remaining notes are on the crystal's structure and ground state.", "r²SCAN can give a metal moments that are too large, or that the real one lacks, and can choose the wrong order."], "caution": "The crystal's structure or ground state is in some doubt; see the notes after the results.", "values": {"mean_charges_e": {"Cu": 0.56, "Ni": 0.73, "Ge": 1.32, "S": -0.8}, "mean_basin_volumes_Å3": {"Cu": 13.4, "Ni": 12.9, "Ge": 13.5, "S": 22.7}}, "structure": {"cell": {"a": 11.815, "b": 5.215, "c": 8.293, "beta": 99.03}, "sites": [["Cu", "4c", 0.14, 0, 0.4286], ["Cu", "4c", 0.2041, 0.4964, 0.1426], ["Ni", "2a", 0, 0.9634, 0], ["Ge", "4c", 0.0776, 0.4752, 0.72], ["S", "2b", 0, 0.7328, 0.5], ["S", "4c", 0.0651, 0.2351, 0.2079], ["S", "4c", 0.1485, 0.7489, 0.921], ["S", "4c", 0.2182, 0.2456, 0.6427]], "relaxed_in": "r²SCAN", "starting_structure": "a calculated one from the Materials Project"}, "ground_state": {"method": "r²SCAN", "program": "our DFT code", "energy_above_hull_meV_per_atom": 9, "magnetic_order": "antiferromagnetic"}, "notes_on_the_results": {"notes": ["The remaining notes are on the crystal's structure and ground state.", "The ground state's bands, in r²SCAN, touch or overlap only slightly, and that functional can close a real gap."]}, "run_times": {"this_property": ["Our DFT code, r²SCAN single point with Bader charges (28 atoms, 200 k-points, spin-polarised): 3.4 min on 16 vCPUs (AMD EPYC)."]}}